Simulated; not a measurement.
{"formula": "Sr3Ca2Al9", "space_group": "R-3m", "property": "orbital make-up of the electronic states", "method": {"name": "r²SCAN, with Löwdin's projections of the states", "program": "our DFT code", "known_error": "In our tests on 61 crystals, our DFT code and VASP agreed within 0.05 eV on a centre and 1 point on a share nine times in ten, but another choice of orbitals often changes a share by 10 to 60% of itself, and typically moves a centre by 0.1 eV, or by 0.3 for an early metal's d and 0.7 for a metal's p."}, "notes": ["Our DFT code projects the states on free atoms' orbitals, made orthogonal by Löwdin's method, and our own script averages over energy, so counts and shares are approximate.", "A shell's centre is the mean energy of the middle 80% of its filled states, over all its element's atoms, and its marks are the means around their 10% and 90% points. Its count includes its share of the bonds, so a formally empty shell has one too.", "Energies are from the Fermi level, and states are counted down to −17 eV. A shell may have gaps between its marks, so its centre is a mean and needn't be a level. Weight in a distant band can pull a mark far out, and the centre too.", "Densities of states are of both spins, and are converged to about 5%, except beside narrow peaks and in dips. Those at the Fermi level are averaged over about 0.1 eV, so beside a steep edge they take in its tail.", "The rest of the states lies in shells that aren't named, such as most elements' outer s, or in no orbital, as between the atoms. Most metals' empty p shells aren't projected on, so their neighbours' counts and shares take in part of that weight.", "The empty d shells of Sr and Ca are projected on for the shares, and not for the counts.", "The d shells of Sr and Ca are wide enough to take in part of the neighbours' states, so their weight at the Fermi level can be too high."], "values": {"filled_shells": {"Al 3p": {"electrons_per_atom": 2.6, "centre_eV": -2.48, "lower_mark_eV": -6.2, "upper_mark_eV": -0.5}}, "states_at_the_fermi_level_per_eV_per_atom": 0.38, "mean_states_per_eV_per_atom_in_ranges_from_the_fermi_level": {"−1.5 to 0 eV": 0.5, "−0.3 to 0 eV": 0.44, "0 to 0.3 eV": 0.38, "0 to 1.5 eV": 0.4}, "shares_at_the_fermi_level_percent": {"Al 3p": 53, "Sr 4d": 23, "Ca 3d": 11, "the rest": 13}, "states_at_the_fermi_level_per_eV_per_atom_of_its_element": {"Sr 4d": 0.4, "Ca 3d": 0.3, "Al 3p": 0.31}}, "structure": {"cell": {"a": 5.783, "c": 34.896}, "sites": [["Sr", "3a", 0, 0, 0], ["Sr", "6c", 0, 0, 0.1835], ["Ca", "6c", 0, 0, 0.2823], ["Al", "3b", 0, 0, 0.5], ["Al", "6c", 0, 0, 0.373], ["Al", "18h", 0.1633, 0.8367, 0.0989]], "relaxed_in": "r²SCAN", "starting_structure": "a calculated one, made by putting other elements into a structure from the Materials Project or the Crystallography Open Database and relaxing it with the learned potential PET-OMat"}, "ground_state": {"method": "r²SCAN", "program": "our DFT code", "energy_above_hull_meV_per_atom": 15, "magnetic_order": "none"}, "notes_on_the_results": {"notes": ["Within 1.5 eV of the Fermi level the density of states, per eV and atom and averaged over about 0.1 eV, is highest (0.75) at −1.45 eV. It stays above half of that from −2.83 to −0.73 eV, which reaches beyond those 1.5 eV. Within 1.5 eV of the Fermi level it is lowest (0.30) at +1.15 eV."]}, "run_times": {"this_property": ["Our DFT code, r²SCAN single point with density of states, 2 runs (14 atoms, 7×7×7 k-mesh, 13×13×13 k-mesh for the density of states): 35 s each on 16 vCPUs (AMD EPYC).", "Of these, the runs added for the analysis of the shells (methods run: r²SCAN) used 9.3 vCPU-minutes.", "Of these, the runs added for the analysis of the Fermi level (methods run: r²SCAN) used 9.3 vCPU-minutes.", "A calculation may also rest on runs that weren't added for it."]}}